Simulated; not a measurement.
{"formula": "Ca4Ni2RuC5", "space_group": "C2/m", "property": "relaxed structure and formation energy", "method": {"name": "r²SCAN", "program": "dft", "known_error": "On alloys and other crystals with few anions or none in our tests, it missed measured formation enthalpies by 0.05 eV per atom and volumes by 1.5% on average. Its competing phases and elements may have used any of our builds. Put on one zero, their energies agreed within 0.13 meV per atom in nine of ten, but about one magnetic run in fifty ended in another state."}, "notes": ["A learned potential took the relaxation's first steps, and DFT finished it. No distortion of lower symmetry was looked for, except any that an order of spins or orbitals brings, so the crystal may be unstable against one.", "The hull is built from a list of measured and predicted phases of these elements, in the same method. Most of those were relaxed by a learned potential and then loosely by DFT, which in a few left the potential's cell as it was.", "In our tests the cohesive energies of 22 transition metals missed by 0.4 eV per atom on average, and a compound carries its elements' errors in proportion.", "The states at the Fermi level are averaged over about 0.1 eV.", "A label such as Ca1 counts that element's sites, in the structure's order.", "Our list of phases has no other structure of this formula, so none was compared."], "caution": "Some of these results are doubtful; see the notes after them.", "structure": {"cell": {"a": 11.036, "b": 3.902, "c": 9.69, "beta": 112.6}, "sites": [["Ca", "4i", 0.1, 0, 0.3946], ["Ca", "4i", 0.253, 0, 0.8374], ["Ni", "4i", 0.4593, 0, 0.166], ["Ru", "2a", 0, 0, 0], ["C", "2b", 0, 0.5, 0], ["C", "4i", 0.3276, 0, 0.3919], ["C", "4i", 0.3978, 0, 0.312]], "relaxed_in": "r²SCAN", "before_relaxation": {"source": "a calculated one, made by putting other elements into a structure from the Materials Project or the Crystallography Open Database and relaxing it with the learned potential PET-OMat", "space_group": "C2/m", "cell": {"a": 11.119, "b": 3.904, "c": 9.751, "beta": 112.54}, "sites": [["Ca", "4i", 0.1019, 0, 0.3956], ["Ca", "4i", 0.2542, 0, 0.8389], ["Ni", "4i", 0.4596, 0, 0.1669], ["Ru", "2a", 0, 0, 0], ["C", "2b", 0, 0.5, 0], ["C", "4i", 0.3271, 0, 0.3929], ["C", "4i", 0.3975, 0, 0.3133]]}}, "values": {"formation_energy_eV_per_atom": -0.201, "energy_above_hull_meV_per_atom": 40, "cohesive_energy_eV_per_atom": 5.37, "band_gap_eV": 0.0, "states_at_fermi_level_per_eV_per_atom": 0.39, "unenhanced_sommerfeld_coefficient_mJ_per_K2_per_mol_of_atoms": 0.92, "density_g_per_cm3": 3.78, "volume_Å3_per_atom": 16.05, "magnetic_order": "ferromagnetic", "kind_of_order_is_decided_in_this_method": false, "net_moment_μB_per_formula_unit": 0.3, "dimensions_of_bonding": 3, "is_polar": false, "nearest_neighbours_Å": {"C–C": 1.29, "Ni–C": 1.79, "Ru–C": 1.95, "Ca–C": 2.52}, "neighbours": {"Ca1": "5 C (1 at 2.52, 2 at 2.73 and 2 at 2.84 Å)", "Ca2": "5 C (1 at 2.57, 2 at 2.61 and 2 at 2.83 Å)", "Ni": "2 C at 1.79 and 1.83 Å (173° apart) and 2 Ru at 2.67 Å", "Ru": "2 C at 1.95 Å (180° apart) and 4 Ni at 2.67 Å", "C1": "2 Ni at 1.83 Å, 2 Ru at 1.95 Å and 2 Ca at 2.57 Å", "C2": "1 C at 1.29 Å and 5 Ca (1 at 2.52, 2 at 2.73 and 2 at 2.83 Å)", "C3": "1 C at 1.29 Å, 1 Ni at 1.79 Å (C–C–Ni 167°) and 4 Ca (2 at 2.61 and 2 at 2.84 Å)"}, "shortest_distances_of_other_pairs_Å": {"Ca–Ni": 2.91, "Ca–Ru": 3.23, "Ca–Ca": 3.54, "Ni–Ni": 3.66, "Ru–Ru": 3.9}, "lowest_mixture_of_other_formulas": [{"formula": "Ca4Ni3C5", "space_group": "C2/m", "share_of_atoms": 0.667, "formation_energy_eV_per_atom": -0.264, "structure_is_from": "the Materials Project"}, {"formula": "Ca2C3", "space_group": "C2/m", "share_of_atoms": 0.232, "formation_energy_eV_per_atom": -0.28, "structure_is_from": "our own calculations"}, {"formula": "Ru", "share_of_atoms": 0.083}, {"formula": "Ca", "share_of_atoms": 0.018}], "energy_above_that_mixture_meV_per_atom": 40}, "notes_on_the_results": {"notes": ["Through its 5 C, Ca1 shares edges with 6 Ca, and corners with 6 Ca (Ca–C–Ca 90 to 178°). Through its 5 C, Ca2 shares edges with 4 Ca, and corners with 7 Ca (Ca–C–Ca 90 to 180°). That count leaves out Ni and Ru.", "The formation energy is relative to fcc Ca, ferromagnetic fcc Ni, hcp Ru and graphite.", "The magnetic order is undecided, since the lowest states are too close to rank with confidence. DFT often gives a metal weak moments that the real one lacks, so this one's may not be real."]}, "run_times": {"relaxation_and_ground_state": ["r²SCAN single point, 2 runs (12 atoms): 15 s (48 k-points, spin-polarised) and 16 s (240 k-points, light settings) on 4 vCPUs (AMD EPYC).", "r²SCAN single point, 13 runs: from 8 s (12 atoms, 240 k-points, spin-polarised, light settings) to 47 s (24 atoms, 324 k-points, spin-polarised) on 16 vCPUs (AMD EPYC), summing to 4.1 min.", "r²SCAN relaxation, 2 runs (12 atoms): 21 s (540 k-points, 4 steps) and 24 s (240 k-points, spin-polarised, 6 steps) on 16 vCPUs (AMD EPYC).", "r²SCAN single point with band energies (12 atoms, 648 k-points, bands at 315 k-points, spin-polarised): 35 s on 16 vCPUs (AMD EPYC).", "Together these used 88 vCPU-minutes."]}}